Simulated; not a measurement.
{"property": "formation energy and charge levels of a defect in a 2D semiconductor or insulator", "host": "monolayer WSe₂ (2H)", "formula": "WSe2", "defect": "an adatom of Cr", "symbol": "Cr_ad", "series": ["Adatoms on monolayer WSe₂, with what is put in changing", "Monolayers with Cr as an adatom, with the host changing"], "method": "Plane-wave PAW DFT in our DFT code, on a free-standing monolayer that repeats only in its plane, with no symmetry and no vibrations. r²SCAN+rVV10 made 119 rough relaxations in a cell of 48 sites at one k-point, from different sites, remade bonds, random moves and net spins, and from the lowest neutral shapes among 120 relaxations in the learned potential PET-MAD and in another. r²SCAN+rVV10 relaxed the lowest few at each charge in the main cell of 108 sites at Γ, and HSE06, which has no dispersion here, relaxed the lowest few of those, and each charge's shape at the next. r²SCAN+rVV10 also tried HSE06's lowest. rev-vdW-DF2 relaxed only r²SCAN+rVV10's lowest, or failing that HSE06's. Each of these three functionals has its own lattice, which is held. Forces were brought under 0.025 eV/Å. The charges from −2 to +2 were tried. The screened hybrid is a single point on HSE06's structure. It is r²SCAN with a share of exact exchange that follows the sheet's calculated screening, from 6% at short range to 100% at long range. Spin–orbit coupling is only in the values that name it, which are single points with any moment along the normal. Each listed charge's lowest state in the main cell was tested by our DFT code's search for lower electronic states. A charged cell is corrected to a lone defect by our own form of the dielectric-slab correction (after Komsa and others, Phys. Rev. X 4, 031044), with r²SCAN+rVV10's static polarisabilities and the far atoms' potentials.", "lab_check_and_known_error": "This kind missed its lab check for levels, sites and ionisation energies, and passed it for the type of doping. The levels were measured by tunnelling in Mo and W dichalcogenides on substrates, while these sheets are free, and are themselves uncertain by 0.1 to 0.35 eV. With spin–orbit shifts added, HSE06's one-electron levels missed 21 measured depths by 0.30 eV on average (14% of the gap, against a mark of 10%), mostly by being shallower, and ordered 87% of clearly different pairs rightly. Its charge transition levels missed 12 by 0.29 eV (15%), the screened hybrid's by 0.27 (14%), and both ordered only 55% rightly. HSE06 had the measured type of doping in 24 of 26 cases, and the site, shape or spin in 10 of 14, some of them measured on thicker crystals, and two hosts' ionisation energies missed by 3% on average. Before doubtful measurements were set aside those were 25 of 29, 10 of 15 and, for three hosts, 6%. No formation energy was checked against a measurement. In r²SCAN+rVV10, and mostly in Mo and W dichalcogenides, a cell about twice as large moved formation energies and levels by 0.02 eV on average (under 1% of the mean energy or gap), though a shallow carrier's can move by 0.2. In that functional VASP repeated 49 formation energies to 0.02 eV on average (0.7% of their mean size), and 99 levels to under 0.01 eV (0.3% of the gap). In 59 cases from across this kind, a search with three times the starts found an HSE06 state that was over 0.1 eV lower (4% of a typical gap) at 10 of 195 charges, by up to 0.85 eV, though at none in a Mo or W dichalcogenide.", "definitions": "A defect counts as named while its guests stay near their sites and no other atom leaves its own by most of a bond. Other defects of the same atoms, such as swaps, weren't searched in full. Charge transition levels are thermodynamic, between the lowest shapes and spins found at each charge, and include the weakly screened energy of charging a sheet in vacuum. Of the band gaps, only the screened hybrid's and G₀W₀'s have that energy too, so a level just beyond another method's edge (a negative depth) can be inside a free sheet's gap. The screened hybrid's depths can be a few tenths of an eV too large, as its gap is mostly wider than G₀W₀'s and lacks spin–orbit coupling. A substrate or a dielectric would narrow the gap, and make donors and acceptors shallower. A carrier spreads over the cell if its mean weight on the outer half of the atoms is over 60% of that on all. A charge that is only such a carrier isn't counted, and a method that doesn't hold a charge has no value for its levels. A defect that is positive at mid-gap acts as a donor, and one that is negative as an acceptor, while a neutral one may still be a deep trap. There two charges are given where a level lies within 0.1 eV, and a neutral defect's spread carrier counts as given up. The screening length is 2π times the in-plane polarisability. One-electron levels are Kohn–Sham eigenvalues above that method's valence band, aligned by the far atoms with no charge correction. They're among the ten bands on either side of the last filled one, less those that spread over the cell. Without spin or spin–orbit coupling each holds two electrons. HSE06's solid reservoirs have r²SCAN+rVV10's cells, which are scaled to its own minimum unless they hold layers, chains or molecules. In a limit that is rich in one of the host's elements, the monolayer sets the other's, and no further compound is considered. A method in which the monolayer is unstable against its elements has no such limits. Heights count from the bent sheet, and nearest atoms are in Å from the defect's middle, with z along the normal. Moments are Hirshfeld's. A small v is a vacancy.", "notes": ["The functionals differ over magnetic metals, and HSE06 suits them least, so formation energies from metallic Cr are less sure, though the levels don't rest on that. In HSE06, r²SCAN+rVV10 and rev-vdW-DF2 that metal has 3.2, 2.4 and 0.7 μB, and a cohesion of 2.8, 3.7 and 4.3 eV an atom.", "At the charge +2, HSE06 didn't hold a further hole at the defect.", "At the charge -1, r²SCAN+rVV10 didn't hold a further electron at the defect.", "At the charge -2, r²SCAN+rVV10 didn't hold a further electron at the defect."], "host_values": {"lattice_constants_Å": {"HSE06": [3.287], "r²SCAN+rVV10": [3.299], "rev-vdW-DF2": [3.304]}, "bonds_in_HSE06_Å": {"W–Se": [2.52]}, "band_gap_eV": {"HSE06": 2.08, "screened hybrid": 2.58, "r²SCAN+rVV10": 1.7, "rev-vdW-DF2": 1.6, "r²SCAN+rVV10 with spin–orbit coupling": 1.41, "G₀W₀ from r²SCAN, on HSE06's structure": 2.35}, "valence_band_from_the_vacuum_eV": {"HSE06": -5.47, "screened hybrid": -5.77, "r²SCAN+rVV10": -5.34, "rev-vdW-DF2": -5.31, "r²SCAN+rVV10 with spin–orbit coupling": -5.09}, "static_screening_length_in_r²SCAN+rVV10_Å": 44.1, "formation_energy_eV_per_formula_unit": {"HSE06": -1.94, "r²SCAN+rVV10": -1.62, "rev-vdW-DF2": -1.48}}, "formation_energy_when_neutral_eV": {"from bcc Cr": {"HSE06": 2.4, "r²SCAN+rVV10": 2.86, "rev-vdW-DF2": 3.44}}, "energy_released_as_the_free_neutral_atom_joins_the_sheet_eV": {"HSE06": 0.4, "r²SCAN+rVV10": 0.89, "rev-vdW-DF2": 0.9}, "charge_with_the_Fermi_level_at_mid_gap": {"HSE06": "+1 or 0", "screened hybrid": "+1 or 0", "r²SCAN+rVV10": "+1 or 0", "rev-vdW-DF2": "0"}, "charges_stable_within_the_gap": {"HSE06": [1, 0], "screened hybrid": [1, 0]}, "charge_transition_levels": [{"transition": "(+1/0)", "from_the_vacuum_eV": {"HSE06": -4.36, "screened hybrid": -4.5, "r²SCAN+rVV10": -4.56, "rev-vdW-DF2": -4.65, "r²SCAN+rVV10 with spin–orbit coupling": -4.56}, "above_the_valence_band_eV": {"HSE06": 1.12, "screened hybrid": 1.26, "r²SCAN+rVV10": 0.79, "rev-vdW-DF2": 0.67, "r²SCAN+rVV10 with spin–orbit coupling": 0.53}, "below_the_conduction_band_eV": {"HSE06": 0.96, "screened hybrid": 1.31, "r²SCAN+rVV10": 0.91, "rev-vdW-DF2": 0.93, "r²SCAN+rVV10 with spin–orbit coupling": 0.88}}], "agreement_of_the_methods": "HSE06, r²SCAN+rVV10 and rev-vdW-DF2 agree on the sign of the formation energy from the elements, and span 1.04 eV, or 30% of the largest. HSE06, screened hybrid, r²SCAN+rVV10 and rev-vdW-DF2 agree on its charge at mid-gap, though a level lies close to there. From the vacuum, the 4 functionals' (+1/0) levels span 0.29 eV, or 14% of HSE06's gap.", "states": [{"charge": 1, "method": "HSE06", "net_spin_μB": 5, "structure": "One Cr lies 1.70 Å beyond the sheet's outer plane of atoms, in line with a site of W along the normal, with 3 Se at 2.59 Å and 1 W at 3.34 Å.", "largest_moments_μB": ["Cr 4.61", "Se 0.06", "Se 0.06", "Se 0.06"], "Bader_charges_e": ["Cr +0.81"], "one_electron_levels_in_the_gap_eV": {"HSE06": ["1.61: up, empty, 44% on Cr, 29% on W, 27% on Se"], "r²SCAN+rVV10 with spin–orbit coupling": ["0.93: empty", "1.33: empty"]}, "charge_correction_eV": 0.88, "nearest_atoms": ["Cr 0.00 0.00 3.39", "Se 0.00 1.96 1.69", "Se 1.69 -0.98 1.69", "Se -1.70 -0.98 1.69", "W 0.00 0.00 0.05"], "next_states_found": [{"higher_by_eV": {"HSE06": 0.15}, "net_spin_μB": 5, "structure": "One Cr lies 1.88 Å beyond the sheet's outer plane of atoms, in a hollow, with 3 Se at 2.68 Å."}]}, {"charge": 0, "method": "HSE06", "net_spin_μB": 6, "structure": "One Cr lies 2.01 Å beyond the sheet's outer plane of atoms, in line with a site of W along the normal, with 3 Se at 2.77 Å.", "largest_moments_μB": ["Cr 5.16", "W 0.12", "Se 0.09", "Se 0.09", "Se 0.09"], "Bader_charges_e": ["Cr +0.40"], "one_electron_levels_in_the_gap_eV": {"HSE06": ["0.21 (×2): up, filled, 74% on Cr, 14% on W, 12% on Se", "1.40: up, filled, 48% on Cr, 27% on W, 26% on Se"], "r²SCAN+rVV10 with spin–orbit coupling": ["0.17: filled", "0.34 (×2): filled", "0.93: filled"]}, "nearest_atoms": ["Cr 0.00 0.00 3.69", "Se -1.66 -0.96 1.70", "Se 0.00 1.92 1.70", "Se 1.66 -0.96 1.70", "W 0.00 0.00 0.03"], "next_states_found": [{"higher_by_eV": {"HSE06": 0.04}, "net_spin_μB": 6, "structure": "One Cr lies 2.15 Å beyond the sheet's outer plane of atoms, in a hollow, with 3 Se at 2.86 Å."}]}], "lowest_neutral_shapes_of_the_search": [{"method": "r²SCAN+rVV10, roughly, in the small cell", "above_the_lowest_eV": 0.0, "net_spin_μB": 6, "structure": "One Cr lies 1.82 Å beyond the sheet's outer plane of atoms, in line with a site of W along the normal, with 3 Se at 2.64 Å and 1 W at 3.46 Å."}, {"method": "r²SCAN+rVV10, roughly, in the small cell", "above_the_lowest_eV": 0.1, "net_spin_μB": 6, "structure": "One Cr lies 1.99 Å beyond the sheet's outer plane of atoms, in a hollow, with 3 Se at 2.75 Å."}, {"method": "r²SCAN+rVV10, roughly, in the small cell", "above_the_lowest_eV": 0.48, "net_spin_μB": 4, "structure": "One Cr lies 1.46 Å beyond the sheet's outer plane of atoms, in line with a site of W along the normal, with 3 Se at 2.46 (×2) and 2.48 Å and 1 W at 3.07 Å."}, {"method": "r²SCAN+rVV10, roughly, in the small cell", "above_the_lowest_eV": 0.74, "net_spin_μB": 4, "structure": "One Cr lies 1.71 Å beyond the sheet's outer plane of atoms, in a hollow, with 3 Se at 2.54 and 2.59 (×2) Å."}], "run_times": ["r²SCAN+rVV10 single point in our DFT code (48 atoms): 18 s on 4 vCPUs (AMD EPYC).", "r²SCAN+rVV10 rough relaxations of the search, up to eight in turn, in our DFT code, 20 runs (49 atoms): 242 to 6,135 s each on 4 vCPUs (AMD EPYC, Intel Xeon).", "relaxations with a learned potential, and not DFT (49 atoms): 6 s on one shared H100.", "relaxations with the learned potential PET-MAD, and not DFT (49 atoms): 100 s on 16 vCPUs (AMD EPYC).", "r²SCAN+rVV10 single point in our DFT code, 4 runs (108 to 109 atoms): 36 to 140 s each on 16 vCPUs (AMD EPYC).", "r²SCAN+rVV10 relaxation in our DFT code, 14 runs (109 atoms): 110 to 625 s each on 16 vCPUs (AMD EPYC, Intel Xeon).", "HSE06 single point in our DFT code (108 atoms): 14 s on one H200.", "HSE06 relaxation in our DFT code, 6 runs (109 atoms): 16 to 21 s each on one H200.", "HSE06 relaxation in our DFT code (109 atoms): 17 s on one H100.", "HSE06 search for a lower electronic state in our DFT code, 2 runs (109 atoms): 40 to 47 s each on one H200.", "r²SCAN+rVV10 search for a lower electronic state in our DFT code, 3 runs (109 atoms): 266 to 552 s each on 16 vCPUs (AMD EPYC, Intel Xeon).", "screened hybrid single point in our DFT code (108 atoms): 24 s on one H100.", "screened hybrid single point with a search for a lower electronic state in our DFT code, 2 runs (109 atoms): 92 to 93 s each on one H200.", "rev-vdW-DF2 single point in our DFT code (108 atoms): 27 s on 16 vCPUs (AMD EPYC).", "rev-vdW-DF2 relaxation with a search for a lower electronic state in our DFT code, 2 runs (109 atoms): 192 to 203 s each on 16 vCPUs (AMD EPYC).", "r²SCAN+rVV10 spin–orbit single point in our DFT code (108 atoms): 14 s on one H100.", "r²SCAN+rVV10 spin–orbit single point with a search for a lower electronic state in our DFT code, 2 runs (109 atoms): 42 to 46 s each on one H200.", "HSE06 search for a lower electronic state in our DFT code (109 atoms): 1,709 s on 32 vCPUs (AMD EPYC 9755)."]}